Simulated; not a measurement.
{"formula": "Ca2PtSn", "space_group": "P2_1/m", "property": "optical response and colour of a metal", "method": {"name": "r²SCAN", "program": "dft", "known_error": "In our tests on 21 metals, its reflectance near 633 nm missed the measured one by 4 percentage points in the median, but by 19 to 28 in copper, TiN and AuAl₂, and in an earlier test by 38 in VN."}, "notes": ["The spectrum is that of independent particles, without local fields or spin–orbit coupling. The free electrons' damping isn't calculated, but taken as 0.1 eV. The transitions between bands are smeared by 0.1 eV, and their lifetimes, which would smooth peaks and dips, are left out.", "A reflectance is a flat surface's at normal incidence, and the colour is that of its mirror reflection in daylight. They and ε are means over polarisations. The film is free-standing and has that mean ε, and the sunlight is AM1.5G. The sphere is far smaller than the wavelength, and a value for a range is a mean over photon energy. The dip is the lowest clear local minimum from 390 to 750 nm, and its place is only rough.", "The lowest plasmon is taken as the first energy at which ε₁ rises through zero with an ε₂ under 2, or under 5 if that zero is sharp. The strongest peak of energy loss can lie far higher. Over 8 eV ε₁ often grazes zero, so the plasmon can be many eV wide, and another zero could have counted. Its energy hasn't been tested against measurement."], "caution": "The crystal's structure or ground state is in some doubt; see the notes after the results.", "structure": {"cell": {"a": 5.637, "b": 4.75, "c": 8.399, "beta": 103.89}, "sites": [["Ca", "2e", 0.1994, 0.25, 0.4373], ["Ca", "2e", 0.7328, 0.25, 0.9192], ["Pt", "2e", 0.1746, 0.25, 0.7812], ["Sn", "2e", 0.6468, 0.25, 0.2729]], "relaxed_in": "r²SCAN", "starting_structure": "a guess, made by putting other elements into a known structure and scaling its cell"}, "values": {"unscreened_plasma_energy_of_free_electrons_eV": 2.38, "least_unscreened_plasma_energy_over_polarisations_eV": 1.06, "polarisation_of_plasmon_and_onset": "in the direction in which the crystal conducts best", "lowest_plasmon_eV": 10.93, "interband_onset_eV": null, "reflectance_percent": {"450 nm": 32, "550 nm": 44, "633 nm": 54, "650 nm": 56}, "permittivity_at_633_nm": {"ε1": -2.2, "ε2": 9.6}, "dip_in_reflectance": {"wavelength_nm": 460, "reflectance_percent": 31}, "interband_ε2": {"0.5 eV": 29, "0.75 eV": 21, "1 eV": 23, "1.25 eV": 29, "1.5 eV": 21, "2 eV": 9.1, "3 eV": 8.9, "5 eV": 6.0}, "plasmonic_quality_−ε1/ε2_at_633_nm": 0.23, "colour_CIELAB": {"L*": 73, "a*": 5, "b*": 15, "C*": 16}, "sunlight_absorbed_by_an_opaque_piece_percent": 50, "daylight_through_a_10_nm_film_percent": 46, "width_of_hyperbolic_range_eV": 0.0, "absorption_of_a_small_sphere_in_water_um2_per_um3": {"400 to 700 nm": 24, "700 to 1350 nm": 5.4}, "mean_interband_ε2_from_800_to_2500_nm": 25}, "ground_state": {"method": "r²SCAN", "program": "dft", "energy_above_hull_meV_per_atom": 112, "magnetic_order": "none"}, "notes_on_the_results": {"notes": ["The free electrons' plasma energy is 2.38 eV (3.8 along b, 1.3 at 9° from a and 1.1 nearly perpendicular to the ab plane). The plasmon is given for light polarised in the direction in which the crystal conducts best. That polarisation's ε₁ first rises through zero at 1.05 eV, but with an ε₂ of 21 that is too damped to count as a plasmon. The lowest zero that is sharp, or has little loss, is the plasmon at 10.93 eV.", "Up to 8 eV, the mean ε₂ of the transitions between bands has local peaks of 31 at 1.2 eV and 9.7 at 3.2 eV. For light polarised in the direction in which the crystal conducts best, the ε₂ of the transitions between bands is already over 1 at 0.3 eV, the lowest energy that is looked at, so no onset is given. A clear window, in which it stays under 1 just above the plasmon, is looked for only where the plasmon lies under 5 eV.", "At 633 nm, by axis, ε is −8.0 + 9.4i along b, −5.9 + 7.1i at 38° from c and 7.3 + 12i at 24° from a. Depending on the polarisation, the reflectance runs from 40 to 64%, a contrast of 24 points.", "Between 0.5 and 5 eV, a small sphere of it in water absorbs with its most prominent peak at 2.36 eV, where its cross-section for each volume is 31 μm² per μm³ and ε is −0.69 + 4.2i for the polarisation that absorbs most. By 5 eV that cross-section has risen further, to 74. The sphere's plasmon needs ε₁ near −3.5 and a small ε₂.", "From 3.96 eV to 5.50 eV, ε₁ is negative for one polarisation and positive for another, and that is the widest of several such stretches. But to count as hyperbolic it has to be larger in size than ε₂ in both, and no such range is 0.05 eV wide. Within that stretch it comes nearest at 4.92 eV, where ε is −2.8 + 4.9i along b and 1.8 + 4.8i at 40° from c.", "The remaining notes are on the crystal's structure and ground state.", "Started from a learned potential's guess instead, DFT relaxes the crystal into another form, with space group P2_1/m and 26.88 Å³ per atom, which is 6 meV per atom lower, and which the energy above the hull doesn't count."]}, "run_times": {"this_property": ["r²SCAN single point with independent-particle optics (8 atoms, 280 k-points, 140-point k-mesh for the optics, 144 bands, k·p interpolation between the k-points): 2.2 min on 4 vCPUs (AMD EPYC)."]}}